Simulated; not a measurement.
{"formula": "LiFe(SO4)F", "space_group": "P-1", "property": "infrared spectrum", "method": {"name": "r²SCAN+U (U = 2.5 eV on Fe), from the harmonic vibrations at Γ and the Born charges, with those charges from Berry phases, and with the electronic permittivity in HSE06", "program": "dft", "known_error": "In our tests of r²SCAN on 200 measured infrared and Raman lines of 41 crystals, half of the frequencies were within 1.6% and nine in ten within 7%, soft ones worst, but no intensity was compared with a measurement; none of those tests was on a magnet."}, "notes": ["In our tests HSE06's electronic permittivity was 5% below the measured one in MnO, and 7 to 25% below PBEsol+U's in four oxides.", "By symmetry, the optical modes are 21Ag, seen in Raman spectra alone; and 24Au, seen in infrared spectra alone.", "Only a few kinds of bond are examined in naming a mode's motion, so it may also stretch others.", "The lines are at their harmonic, transverse frequencies. Stability away from Γ wasn't calculated. Intensities are areas, averaged over directions and for a mole of the formula as it's written. A relative one has the largest as 100, and is null where symmetry forbids the line. Only the main shares of the kinetic energy are given.", "The remaining notes are on the crystal's structure and ground state.", "In our tests on oxides, the gap in r²SCAN with a U missed measured ones by 0.5 eV on average, and was about as often too wide as too narrow.", "r²SCAN+U can choose the wrong magnetic order, or give one to a crystal that really has none."], "caution": "Some of these results are doubtful; see the notes after them.", "values": {"infrared_active_lines": 24, "strongest_line_cm-1": 1158, "its_intensity_km_per_mol": 928, "total_intensity_km_per_mol": 4236, "highest_polar_longitudinal_frequency_cm-1": 1252, "lines": [{"frequency_cm-1": 77, "symmetry": "Au", "relative_intensity": 2, "raman_active": false, "kinetic_energy": "O 67%, Fe 22%", "motion": "turns SO₄ groups"}, {"frequency_cm-1": 80, "symmetry": "Ag", "relative_intensity": null, "raman_active": true, "kinetic_energy": "O 71%"}, {"frequency_cm-1": 118, "symmetry": "Ag", "relative_intensity": null, "raman_active": true, "kinetic_energy": "O 64%, S 19%", "motion": "shifts SO₄ groups"}, {"frequency_cm-1": 130, "symmetry": "Au", "relative_intensity": 0, "raman_active": false, "kinetic_energy": "Fe 46%, O 37%"}, {"frequency_cm-1": 141, "symmetry": "Ag", "relative_intensity": null, "raman_active": true, "kinetic_energy": "O 61%, S 20%", "motion": "shifts SO₄ groups"}, {"frequency_cm-1": 147, "symmetry": "Au", "relative_intensity": 4, "raman_active": false, "kinetic_energy": "O 42%, Fe 40%"}, {"frequency_cm-1": 157, "symmetry": "Ag", "relative_intensity": null, "raman_active": true, "kinetic_energy": "O 80%", "motion": "turns SO₄ groups"}, {"frequency_cm-1": 159, "symmetry": "Au", "relative_intensity": 3, "raman_active": false, "kinetic_energy": "Fe 57%, O 38%"}, {"frequency_cm-1": 188, "symmetry": "Au", "relative_intensity": 8, "raman_active": false, "kinetic_energy": "Fe 52%, F 38%"}, {"frequency_cm-1": 195, "symmetry": "Au", "relative_intensity": 10, "raman_active": false, "kinetic_energy": "Fe 58%, O 25%"}, {"frequency_cm-1": 198, "symmetry": "Ag", "relative_intensity": null, "raman_active": true, "kinetic_energy": "O 47%, F 41%"}, {"frequency_cm-1": 211, "symmetry": "Au", "relative_intensity": 5, "raman_active": false, "kinetic_energy": "F 56%, Fe 23%"}, {"frequency_cm-1": 212, "symmetry": "Ag", "relative_intensity": null, "raman_active": true, "kinetic_energy": "O 61%, F 31%"}, {"frequency_cm-1": 217, "symmetry": "Ag", "relative_intensity": null, "raman_active": true, "kinetic_energy": "O 51%, F 25%"}, {"frequency_cm-1": 236, "symmetry": "Au", "relative_intensity": 5, "raman_active": false, "kinetic_energy": "O 42%, Fe 35%, Li 17%"}, {"frequency_cm-1": 246, "symmetry": "Au", "relative_intensity": 8, "raman_active": false, "kinetic_energy": "O 45%, Fe 36%"}, {"frequency_cm-1": 253, "symmetry": "Ag", "relative_intensity": null, "raman_active": true, "kinetic_energy": "Li 68%, F 22%"}, {"frequency_cm-1": 277, "symmetry": "Au", "relative_intensity": 5, "raman_active": false, "kinetic_energy": "O 60%, Fe 31%"}, {"frequency_cm-1": 282, "symmetry": "Au", "relative_intensity": 15, "raman_active": false, "kinetic_energy": "Li 60%, Fe 24%"}, {"frequency_cm-1": 293, "symmetry": "Ag", "relative_intensity": null, "raman_active": true, "kinetic_energy": "O 41%, Li 32%, F 24%"}, {"frequency_cm-1": 335, "symmetry": "Au", "relative_intensity": 24, "raman_active": false, "kinetic_energy": "Li 68%, Fe 19%"}, {"frequency_cm-1": 343, "symmetry": "Ag", "relative_intensity": null, "raman_active": true, "kinetic_energy": "Li 62%, O 18%, F 16%"}, {"frequency_cm-1": 370, "symmetry": "Au", "relative_intensity": 6, "raman_active": false, "kinetic_energy": "F 48%, Fe 36%", "motion": "stretches Fe–F"}, {"frequency_cm-1": 396, "symmetry": "Ag", "relative_intensity": null, "raman_active": true, "kinetic_energy": "F 64%, Li 28%", "motion": "stretches Fe–F"}, {"frequency_cm-1": 444, "symmetry": "Au", "relative_intensity": 27, "raman_active": false, "kinetic_energy": "F 62%, Fe 19%, Li 17%", "motion": "stretches Fe–F"}, {"frequency_cm-1": 445, "symmetry": "Ag", "relative_intensity": null, "raman_active": true, "kinetic_energy": "O 95%", "motion": "bends SO₄ groups"}, {"frequency_cm-1": 459, "symmetry": "Au", "relative_intensity": 2, "raman_active": false, "kinetic_energy": "O 93%", "motion": "bends SO₄ groups"}, {"frequency_cm-1": 467, "symmetry": "Ag", "relative_intensity": null, "raman_active": true, "kinetic_energy": "O 88%", "motion": "bends SO₄ groups"}, {"frequency_cm-1": 482, "symmetry": "Au", "relative_intensity": 10, "raman_active": false, "kinetic_energy": "O 83%", "motion": "bends SO₄ groups"}, {"frequency_cm-1": 497, "symmetry": "Ag", "relative_intensity": null, "raman_active": true, "kinetic_energy": "Li 63%, F 20%"}, {"frequency_cm-1": 504, "symmetry": "Au", "relative_intensity": 25, "raman_active": false, "kinetic_energy": "Li 61%, O 17%, F 17%"}, {"frequency_cm-1": 608, "symmetry": "Au", "relative_intensity": 6, "raman_active": false, "kinetic_energy": "O 73%, S 25%", "motion": "bends SO₄ groups"}, {"frequency_cm-1": 615, "symmetry": "Au", "relative_intensity": 8, "raman_active": false, "kinetic_energy": "O 78%, S 19%", "motion": "bends SO₄ groups"}, {"frequency_cm-1": 615, "symmetry": "Ag", "relative_intensity": null, "raman_active": true, "kinetic_energy": "O 75%, S 22%", "motion": "bends SO₄ groups"}, {"frequency_cm-1": 629, "symmetry": "Ag", "relative_intensity": null, "raman_active": true, "kinetic_energy": "O 79%, S 18%", "motion": "bends SO₄ groups"}, {"frequency_cm-1": 635, "symmetry": "Au", "relative_intensity": 5, "raman_active": false, "kinetic_energy": "O 76%, S 22%", "motion": "bends SO₄ groups"}, {"frequency_cm-1": 639, "symmetry": "Ag", "relative_intensity": null, "raman_active": true, "kinetic_energy": "O 77%, S 21%", "motion": "bends SO₄ groups"}, {"frequency_cm-1": 987, "symmetry": "Au", "relative_intensity": 8, "raman_active": false, "kinetic_energy": "O 97%", "motion": "stretches S–O symmetrically"}, {"frequency_cm-1": 988, "symmetry": "Ag", "relative_intensity": null, "raman_active": true, "kinetic_energy": "O 96%", "motion": "stretches S–O symmetrically"}, {"frequency_cm-1": 1048, "symmetry": "Ag", "relative_intensity": null, "raman_active": true, "kinetic_energy": "O 57%, S 43%", "motion": "stretches S–O antisymmetrically"}, {"frequency_cm-1": 1078, "symmetry": "Au", "relative_intensity": 94, "raman_active": false, "kinetic_energy": "O 55%, S 45%", "motion": "stretches S–O antisymmetrically"}, {"frequency_cm-1": 1092, "symmetry": "Au", "relative_intensity": 78, "raman_active": false, "kinetic_energy": "O 55%, S 44%", "motion": "stretches S–O antisymmetrically"}, {"frequency_cm-1": 1094, "symmetry": "Ag", "relative_intensity": null, "raman_active": true, "kinetic_energy": "O 55%, S 44%", "motion": "stretches S–O antisymmetrically"}, {"frequency_cm-1": 1158, "symmetry": "Au", "relative_intensity": 100, "raman_active": false, "kinetic_energy": "O 59%, S 41%", "motion": "stretches S–O antisymmetrically"}, {"frequency_cm-1": 1186, "symmetry": "Ag", "relative_intensity": null, "raman_active": true, "kinetic_energy": "O 56%, S 43%", "motion": "stretches S–O antisymmetrically"}]}, "structure": {"cell": {"a": 5.164, "b": 5.507, "c": 7.243, "alpha": 105.97, "beta": 106.98, "gamma": 99.2}, "sites": [["Li", "2i", 0.2816, 0.6418, 0.3021], ["Fe", "1a", 0, 0, 0], ["Fe", "1b", 0, 0, 0.5], ["S", "2i", 0.3202, 0.6411, 0.7486], ["O", "2i", 0.0815, 0.6437, 0.8236], ["O", "2i", 0.2898, 0.7794, 0.597], ["O", "2i", 0.3195, 0.3659, 0.6451], ["O", "2i", 0.4124, 0.2381, 0.0802], ["F", "2i", 0.1205, 0.9054, 0.2528]], "relaxed_in": "r²SCAN+U (U = 2.5 eV on Fe)", "starting_structure": "a calculated one from the Materials Project"}, "ground_state": {"method": "r²SCAN+U", "program": "dft", "energy_above_hull_meV_per_atom": 9, "magnetic_order": "antiferromagnetic"}, "notes_on_the_results": {"notes": ["The second strongest line, at 1078 cm⁻¹, is 94% as strong as the strongest, so a small error could make them change places.", "The Born charges, as means over directions and each element's atoms, are 1.12 for Li, 2.39 for Fe, 3.60 for S, −1.49 for O and −1.16 for F. A line's dipole needn't follow from the mean Born charges, since their principal values run from −2.54 to −0.91 for O and from −1.70 to −0.77 for F."]}, "run_times": {"this_property": ["r²SCAN+U finite-difference Γ-point phonons with their ground state (32 atoms, 30 k-points, spin-polarised): 33 min on 16 vCPUs (AMD EPYC).", "r²SCAN+U single point with Berry-phase polarisation, 49 runs (32 atoms, 60 k-points, spin-polarised): 29 to 75 s each on 16 vCPUs (AMD EPYC), summing to 46 min.", "HSE06 single point (32 atoms, 8 k-points, spin-polarised): 10 min on 16 vCPUs (AMD EPYC).", "HSE06 DFPT permittivity and Born charges with their ground state (32 atoms, 8 k-points, further k-points of its own for the field's response, spin-polarised): 3.9 min on 32 vCPUs (AMD EPYC).", "Together these used 26 vCPU-hours."]}}